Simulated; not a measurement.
{"formula": "Mg2CdZn2Te5", "space_group": "I-4m2", "property": "Seebeck coefficient against doping and temperature", "of": {"carriers": "holes"}, "method": {"name": "Boltzmann equation at a constant relaxation time, on HSE06's bands with spin–orbit coupling, as our own script fitted them to its levels and r²SCAN's", "program": "The DFT code and BoltzTraP2 26.3.1", "known_error": "In our only tests with gaps over 1 eV in r²SCAN, on three oxides and TiCoSb, whose gaps reach 2.2 eV, it fell short of all 14 measured coefficients, typically by a third. Our checks add no k-points between the lines that a note describes, so a value can occasionally be off by several times what they show, above all where many bands cross near an edge, as in a supercell."}, "notes": ["Each mass is that of one parabolic band with as many holes and the same conductivity or Seebeck coefficient.", "The values without an axis are for grains of all orientations side by side.", "While one sign of carrier conducts, the coefficient depends on how the relaxation time changes with energy, and not on its length. The second set of values has scattering in proportion to the density of states, which in doped crystals missed measurements by more, nearly always falling short, and sometimes had the wrong sign.", "The highest power factor is sought among the dopings of 10¹⁷ to 10²¹ per cm³ that give the coefficient the carriers' own sign, and leave the Fermi level within 0.5 eV of the gap.", "Doping only moves the Fermi level in the static crystal's bands, which is crude at 10²¹ per cm³. Phonon drag and polarons are left out, and whether the crystal can be so doped or so heated isn't calculated.", "The remaining notes are on the crystal's structure and ground state.", "The gap in r²SCAN+rVV10 is typically 20 to 30% too narrow, by our tests.", "With spin–orbit coupling a gap in r²SCAN+rVV10 is usually too narrow, so it needn't be nearer the real one than the gap without."], "values": {"net_doping_per_cm3": [1e+18, 1e+19, 1e+20, 1e+21], "seebeck_coefficient_microvolt_per_K": {"300 K": [457, 271, 126, 32], "600 K": [579, 383, 200, 62], "900 K": [638, 441, 249, 90]}, "seebeck_coefficient_with_scattering_by_density_of_states_microvolt_per_K": {"300 K": [347, 166, 70, 7], "600 K": [488, 296, 138, 25], "900 K": [563, 367, 186, 44]}, "seebeck_coefficient_by_axis_microvolt_per_K": {"a": {"300 K": [458, 274, 133, 30], "600 K": [586, 390, 206, 60], "900 K": [643, 445, 253, 89]}, "c": {"300 K": [452, 261, 91, 49], "600 K": [542, 345, 159, 80], "900 K": [605, 408, 220, 101]}}, "conductivity_over_relaxation_time_1e18_per_ohm_m_s": {"300 K": [0.04, 0.38, 3.2, 25], "600 K": [0.032, 0.32, 3.0, 25], "900 K": [0.029, 0.29, 2.8, 24]}, "conductivity_over_relaxation_time_by_axis_1e18_per_ohm_m_s": {"a": {"300 K": [0.049, 0.47, 4.0, 35], "600 K": [0.041, 0.41, 3.9, 33], "900 K": [0.038, 0.38, 3.8, 32]}, "c": {"300 K": [0.022, 0.21, 1.6, 6.8], "600 K": [0.015, 0.14, 1.2, 7.0], "900 K": [0.011, 0.11, 1.0, 7.0]}}, "fermi_level_below_the_valence_band_top_eV": {"300 K": [-0.06, 0.0, 0.09, 0.33], "600 K": [-0.2, -0.08, 0.05, 0.32], "900 K": [-0.37, -0.19, 0.0, 0.31]}, "conductivity_mass_in_electron_masses": {"300 K": [0.7, 0.74, 0.87, 1.1], "600 K": [0.87, 0.88, 0.93, 1.1], "900 K": [0.96, 0.96, 0.99, 1.2]}, "seebeck_mass_in_electron_masses": {"300 K": [0.75, 0.81, 1.0, 1.1], "600 K": [0.97, 0.98, 1.0, 1.0], "900 K": [1.0, 1.0, 1.0, 1.1]}, "highest_power_factor_over_relaxation_time_1e10_W_per_m_K2_s": {"300 K": 5.1, "600 K": 13, "900 K": 22}, "doping_at_that_power_factor_per_cm3": {"300 K": 1e+20, "600 K": 2e+20, "900 K": 4e+20}, "seebeck_coefficient_at_that_power_factor_microvolt_per_K": {"300 K": 120, "600 K": 143, "900 K": 148}, "gap_of_these_bands_eV": 2.04}, "structure": {"cell": {"a": 4.446, "c": 31.845}, "sites": [["Mg", "4e", 0, 0, 0.1979], ["Cd", "2a", 0, 0, 0], ["Zn", "4e", 0, 0, 0.4005], ["Te", "2c", 0, 0.5, 0.25], ["Te", "4f", 0, 0.5, 0.0538], ["Te", "4f", 0, 0.5, 0.6456]], "relaxed_in": "r²SCAN+rVV10", "starting_structure": "a calculated one, made by putting other elements into a structure from the Materials Project or the Crystallography Open Database and relaxing it with the learned potential PET-OMat"}, "ground_state": {"method": "r²SCAN+rVV10", "program": "dft", "energy_above_hull_meV_per_atom": 15, "magnetic_order": "none"}, "notes_on_the_results": {"notes": ["The bands are r²SCAN's, corrected by a fit to HSE06's own levels at 36 k-points. Near the edges the fit misses a point that is left out of it by about 1 meV, on average.", "The bands have a gap of 2.04 eV, against a gap of 1.69 eV in r²SCAN with spin–orbit coupling.", "The sums count the calculated bands' states within 1.2 eV of the band edges, with BoltzTraP2's limit on the Fermi function's argument (fd._FD_XMAX) set to 60. For the second set, our script finds the mean squared velocity at each energy in bins of 0.005 meV, on up to eight randomly shifted k-meshes.", "BoltzTraP2 interpolated the bands from 303 k-points that symmetry leaves distinct, and misses further points near the edges by about 1 meV. The crystal's lattice planes lie up to 15.9 Å apart, so each k-point near a band edge was put on a line of 16 across the zone, at right angles to those planes. As a check, the sums were repeated with lines of half as many, and with a Fourier series that is smoother from one line to the next, each time with other random shifts. That changes the given tables of Seebeck coefficients and conductivities by 2% or less, with a coefficient's size taken as at least 86 μV/K and at most 500."]}, "run_times": {"this_property": ["r²SCAN single point, 2 runs (10 atoms): 8 s (25 k-points) and 16 s (144 k-points) on 4 vCPUs (AMD EPYC).", "r²SCAN single point with band energies, 4 runs (10 atoms, 25 k-points): from 8 s (bands at 6 k-points) to 22 s (bands at 49 k-points) on 4 vCPUs (AMD EPYC), summing to 48 s.", "r²SCAN+SOC single point with band energies, 6 runs (10 atoms, 25 k-points): from 27 s (bands at 37 k-points) to 56 s (bands at 61 k-points) on 16 vCPUs, summing to 4.3 min.", "r²SCAN+SOC single point with band energies, 2 runs (10 atoms, 25 k-points): 40 s (bands at 7 k-points) and 41 s (bands at 6 k-points) on 4 vCPUs (AMD EPYC).", "Gaussian-process model of a hybrid's correction to the bands, 3 runs: 1 to 3 s each on 4 vCPUs (Intel Xeon), summing to 6 s.", "HSE06+SOC single point with band energies, 4 runs (10 atoms, 25 k-points, light settings): from 1.7 min (bands at 6 k-points) to 2.9 min (bands at 9 k-points) on 32 vCPUs (AMD EPYC), summing to 9.6 min.", "BoltzTraP2, band interpolation and Boltzmann transport, 3 runs (10 atoms, 18 bands): from 23 s to 35 s (both of those: 303 irreducible k-points) on 4 vCPUs (AMD EPYC), summing to 86 s.", "Together these used 6.5 vCPU-hours."]}}